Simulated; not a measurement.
{"formula": "Ti2(PO4)2(SO4)", "space_group": "Cc", "property": "spin–orbit splittings at the band edges", "method": {"name": "r²SCAN with spin–orbit coupling", "program": "dft", "known_error": "In our tests on 11 semiconductors with no atom heavier than tellurium, r²SCAN's split-off energies were typically 5% under the measured ones (in Carrier and Wei, arXiv:cond-mat/0403409), while its gaps are usually too narrow, and its spin splittings have had only one test against measurement (Sakano et al., arXiv:1205.3005)."}, "notes": ["The bands, and so the gap, were made self-consistent with spin–orbit coupling, with no atom moved.", "Coordinates of k are in the reciprocal axes of the conventional cell.", "The remaining notes are on the crystal's structure and ground state.", "In a wide-gap oxide of Ti, V, Nb, Ta, Mo or W, the gap in r²SCAN is typically 0 to 15% below the measured edge of absorption, by our tests."], "structure": {"cell": {"a": 14.789, "b": 8.528, "c": 8.81, "beta": 124.61}, "sites": [["Ti", "4a", 0, 0.2379, 0], ["Ti", "4a", 0.2217, 0.2526, 0.6522], ["P", "4a", 0.1106, 0.0309, 0.8253], ["P", "4a", 0.2507, 0.3929, 0.3306], ["S", "4a", 0.4645, 0.1032, 0.8201], ["O", "4a", 0.0404, 0.1354, 0.8626], ["O", "4a", 0.0285, 0.0678, 0.1553], ["O", "4a", 0.065, 0.3267, 0.4776], ["O", "4a", 0.1443, 0.3214, 0.169], ["O", "4a", 0.1859, 0.0738, 0.4898], ["O", "4a", 0.1778, 0.1346, 0.7841], ["O", "4a", 0.2603, 0.3678, 0.5113], ["O", "4a", 0.2504, 0.4298, 0.8008], ["O", "4a", 0.3486, 0.3174, 0.3429], ["O", "4a", 0.3726, 0.1761, 0.8177], ["O", "4a", 0.4625, 0.0664, 0.3444], ["O", "4a", 0.4525, 0.1305, 0.646]], "relaxed_in": "r²SCAN", "starting_structure": "a calculated one from the Materials Project"}, "values": {"r²SCAN_gap_without_the_coupling_eV": 3.11, "r²SCAN_gap_with_the_coupling_eV": 3.11, "valence_top_at": "Γ", "conduction_bottom_at": "near k = (0.42, 0, −0.29)", "valence_spin_splitting_meV": 0, "valence_spin_splitting_coefficient_α_eV_Å": "under 0.05", "conduction_spin_splitting_meV": 12}, "ground_state": {"method": "r²SCAN", "program": "dft", "energy_above_hull_meV_per_atom": 0, "magnetic_order": "none"}, "notes_on_the_results": {"notes": ["Without the coupling, neither edge is a threefold level that lies clear of the other bands, so no split-off energy is given.", "Spins at the valence edge: the band's two branches lie within 1 meV of each other. Near Γ they have no splitting that is linear in k, or one with a coefficient under 0.05 eV Å. The fit gives about 0.008, which is too small to be resolved here.", "Spins at the conduction edge: the band's two branches lie 12 meV apart, with their spins along [0 1 0]. The edge is a valley away from the k-points at which time reversal makes them meet, so it has no linear coefficient."]}, "run_times": {"this_property": ["r²SCAN+SOC single point with band energies (34 atoms, 3×3×3 k-mesh, with a search for the band edges over many further k-points): 95 s on 16 vCPUs (AMD EPYC)."]}}